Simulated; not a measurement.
{"material": "VPd₃ on AlP(110)", "family": "metallic compounds on III–V and II–VI semiconductors", "design": {"semiconductor": "AlP", "face": "(110)", "contact": "VPd3"}, "name": "VPd₃ on AlP(110)", "semiconductor": "AlP", "semiconductor_face": "(110)", "contact": "VPd3", "contact_structure": "relaxed from COD 2311010", "contact_space_group": "I4/mmm", "spin": "none, so any magnetic order is left out", "terminating_element": null, "segregated_element": null, "method": "Periodic cells of alternating semiconductor and contact, each with two interfaces and its own orientation of the contact, which takes the strain. The learned potential PET-MAD chose each cell's endings and arrangement. Our DFT code then relaxed all but the semiconductor's middle in r²SCAN (PAW, 480 eV). A barrier joins r²SCAN's Fermi level to the bulk's HSE06 band edges through the electrostatic potential in that middle, with spin–orbit coupling in the valence edge. It and the interface energy are means of the cell's two interfaces. The interface energy is against the bulk semiconductor and the strained contact, whose strain energy is the learned potential's, at the chemical potentials given, which are in the middle of any range that is left free, and against the pure element for any added atoms. That with no reservoir has each cell at the potentials that favour it least, of those that the two crystals allow. A relaxation has settled once its forces are under 0.12 eV/Å and the next step promises under 0.03 eV, or once they are under 0.35 eV/Å and two steps have gained under 0.03 eV.", "check_against_measurements": {"summary": "This method failed its comparison with measurements on such contacts. Against 47 published barriers of cleanly laid contacts on III–V crystals, nearly all pure metals and two on an antimony-covered face, it was 0.30 eV off (root mean square), and 0.19 eV too low on average. The difference between two contacts on one crystal was 0.22 eV off, which is worse than the 0.17 eV of predicting none, though the difference between two semiconductors under one metal did beat that. These compounds, the ordered alloys and interface energies are unchecked. So these values are this method's, and aren't known to be a real contact's.", "properties": {}}, "notes": ["every interface is clean and at 0 K; the search lets the outer 3 to 4 Å of each crystal mix, which for a reactive metal can take up most or all of the contact, as that may be only 11 Å thick", "the search is short and can miss the lowest arrangement, and the barriers have no image lowering or band bending", "the k-mesh is shifted to leave out the zone's centre, so states at a band's very edge aren't sampled; a negative barrier means that the Fermi level lies in the band, and its size is rough", "VASP supplied the band edges' small steps from the k-mesh to the true extrema, and the spin–orbit shift"], "caution": "Some of these results are doubtful; see the notes after them.", "electron_barrier_eV": 0.85, "hole_barrier_eV": 1.41, "hse06_band_gap_eV": 2.26, "interface_energy_J_per_m2": 0.3, "interface_energy_with_no_reservoir_J_per_m2": 0.56, "values_are": "means over the cells", "cells_without_a_result": 0, "barrier_standard_error_eV": 0.08, "barrier_standard_error_is": "from the 0.14 eV by which such a contact's cells usually scatter", "chemical_potentials_against_the_elements_eV": {"Al": -0.75, "P": -0.75, "V": -0.49, "Pd": -0.16}, "cells": [{"contact_face": "(110)", "contact_strains_percent": [0.8, -0.1], "area_angstrom2": 42.3, "formula": "Al28P28Pd33V9", "electron_barrier_eV": 0.82, "hole_barrier_eV": 1.43, "interface_energy_J_per_m2": 0.34, "rough_electron_barriers_at_the_semiconductors_upper_and_lower_faces_from_the_field_in_its_middle_eV": [0.7, 0.95], "k_mesh": [6, 4, 1], "largest_force_eV_per_angstrom": 0.215, "relaxation_settled": true, "thickest_mixed_layer_angstrom": 1.7, "contact_atoms": 42, "contact_atoms_over_3.6_angstrom_from_the_semiconductors": 22, "structure_from_the_learned_potential": {"lattice_angstrom": [[0.0, 5.472, 0.0], [-7.738, 0.0, 0.0], [-1.978, 1.713, 40.371]], "species": ["V", "Pd", "V", "Pd", "Pd", "Pd", "Pd", "Pd", "Al", "Al", "Pd", "V", "P", "P", "Pd", "Pd", "P", "P", "Al", "Al", "Al", "Al", "P", "P", "Al", "P", "Al", "P", "Al", "P", "Al", "P", "Al", "P", "Al", "P", "Al", "P", "Al", "P", "Al", "P", "Al", "P", "Al", "P", "Al", "P", "Al", "P", "Al", "P", "P", "P", "Al", "Al", "Al", "P", "Al", "P", "Al", "P", "Al", "P", "Pd", "P", "P", "Al", "Pd", "Al", "Pd", "Pd", "Pd", "Pd", "Pd", "V", "Pd", "V", "Pd", "Pd", "Pd", "Pd", "V", "V", "Pd", "Pd", "Pd", "Pd", "Pd", "Pd", "V", "V", "Pd", "Pd", "Pd", "Pd", "Pd", "Pd"], "cartesian_positions_angstrom": [[-5.799, 2.815, -15.602], [-5.8, 5.541, -15.522], [-1.93, 5.623, -15.46], [-1.931, 2.808, -15.456], [-4.014, 1.463, -14.047], [-7.585, 1.463, -14.046], [-3.941, 4.206, -14.06], [-7.66, 4.208, -14.06], [-1.93, 2.774, -13.006], [-5.799, 2.9, -12.707], [-1.929, 5.513, -12.616], [-5.798, 5.641, -12.135], [-3.899, 4.382, -11.663], [-7.696, 4.379, -11.662], [-3.714, 2.023, -11.374], [-0.15, 2.025, -11.373], [-5.796, 1.404, -9.832], [-1.925, 1.506, -9.655], [-0.041, 5.525, -9.576], [-3.809, 5.526, -9.574], [-5.798, 2.726, -7.809], [-1.928, 2.758, -7.694], [-7.718, 4.092, -7.719], [-3.877, 4.092, -7.72], [-3.88, 0.004, -5.788], [-5.801, 1.382, -5.845], [0.016, 0.005, -5.788], [-1.932, 1.355, -5.794], [-1.935, 2.736, -3.869], [-3.869, 4.104, -3.869], [-5.804, 2.736, -3.869], [0.0, 4.104, -3.869], [0.0, 0.0, -1.935], [-1.935, 1.368, -1.935], [-3.869, 0.0, -1.935], [-5.804, 1.368, -1.935], [-5.804, 2.736, 0.0], [0.0, 4.104, 0.0], [-1.935, 2.736, 0.0], [-3.869, 4.104, 0.0], [-3.869, 0.0, 1.935], [-5.804, 1.368, 1.935], [0.0, 0.0, 1.935], [-1.935, 1.368, 1.935], [-1.935, 2.736, 3.869], [-3.869, 4.104, 3.869], [-5.804, 2.736, 3.869], [0.0, 4.104, 3.869], [-0.005, -0.002, 5.806], [-1.938, 1.362, 5.804], [-3.871, -0.008, 5.804], [-5.807, 1.36, 5.798], [-3.872, 4.085, 7.743], [-0.009, 4.109, 7.758], [-5.823, 2.735, 7.716], [-1.927, 2.732, 7.727], [-3.874, 5.505, 9.631], [-5.834, 1.334, 9.634], [-0.023, 5.42, 9.739], [-1.931, 1.359, 9.669], [-5.795, 2.701, 11.549], [-3.93, 4.217, 11.598], [-2.085, 2.714, 11.584], [-0.07, 3.966, 11.698], [-6.094, 5.398, 12.683], [-2.74, 1.696, 13.625], [-5.038, 1.805, 13.643], [-3.853, 4.714, 14.024], [-0.05, 1.872, 14.03], [-0.112, 4.516, 14.235], [-2.121, 3.192, 15.309], [-5.717, 3.238, 15.336], [-1.988, 0.4, 15.378], [-5.808, 0.447, 15.413], [-0.042, 4.497, 16.764], [-0.04, 1.845, 16.791], [-3.909, 1.786, 16.848], [-3.907, 4.556, 16.905], [-1.967, 3.169, 18.112], [-5.856, 3.171, 18.118], [-1.936, 0.434, 18.121], [-5.882, 0.436, 18.127], [-0.04, 4.534, 19.478], [-3.906, 1.794, 19.45], [-3.908, 4.547, 19.483], [-0.04, 1.816, 19.497], [-5.841, 3.173, 20.845], [-1.973, 0.437, 20.846], [-5.846, 0.437, 20.848], [-1.978, 3.172, 20.845], [-0.038, 1.797, 22.238], [-3.908, 4.538, 22.182], [-3.908, 1.807, 22.192], [-0.039, 4.542, 22.204], [-5.809, 0.432, 23.57], [-1.992, 3.166, 23.572], [-5.827, 3.165, 23.572], [-2.01, 0.432, 23.571]]}, "structure_relaxed_in_r2scan": {"lattice_angstrom": [[0.0, 5.472, 0.0], [-7.738, 0.0, 0.0], [-1.979, 1.763, 40.379]], "species": ["V", "Pd", "V", "Pd", "Pd", "Pd", "Pd", "Pd", "Al", "Al", "Pd", "V", "P", "P", "Pd", "Pd", "P", "P", "Al", "Al", "Al", "Al", "P", "P", "Al", "P", "Al", "P", "Al", "P", "Al", "P", "Al", "P", "Al", "P", "Al", "P", "Al", "P", "Al", "P", "Al", "P", "Al", "P", "Al", "P", "Al", "P", "Al", "P", "P", "P", "Al", "Al", "Al", "P", "Al", "P", "Al", "P", "Al", "P", "Pd", "P", "P", "Al", "Pd", "Al", "Pd", "Pd", "Pd", "Pd", "Pd", "V", "Pd", "V", "Pd", "Pd", "Pd", "Pd", "V", "V", "Pd", "Pd", "Pd", "Pd", "Pd", "Pd", "V", "V", "Pd", "Pd", "Pd", "Pd", "Pd", "Pd"], "cartesian_positions_angstrom": [[-5.805, 2.772, -15.628], [-5.805, 5.489, -15.485], [-1.934, 5.528, -15.442], [-1.934, 2.788, -15.558], [-3.936, 1.422, -14.129], [-7.671, 1.42, -14.127], [-3.912, 4.158, -14.105], [-7.698, 4.156, -14.106], [-1.935, 2.739, -13.075], [-5.804, 2.778, -12.774], [-1.934, 5.518, -12.638], [-5.803, 5.533, -12.674], [-3.972, 4.449, -11.717], [-7.634, 4.45, -11.718], [-3.699, 2.052, -11.406], [-0.172, 2.054, -11.406], [-5.803, 1.47, -9.787], [-1.935, 1.453, -9.646], [0.002, 5.541, -9.575], [-3.872, 5.54, -9.574], [-5.804, 2.738, -7.784], [-1.935, 2.769, -7.72], [-7.727, 4.11, -7.712], [-3.881, 4.11, -7.711], [-3.876, 0.018, -5.792], [-5.804, 1.387, -5.818], [0.007, 0.017, -5.793], [-1.934, 1.376, -5.796], [-1.935, 2.736, -3.869], [-3.869, 4.104, -3.869], [-5.804, 2.736, -3.869], [0.0, 4.104, -3.869], [0.0, 0.0, -1.935], [-1.935, 1.368, -1.935], [-3.869, 0.0, -1.935], [-5.804, 1.368, -1.935], [-5.804, 2.736, 0.0], [0.0, 4.104, 0.0], [-1.935, 2.736, 0.0], [-3.869, 4.104, 0.0], [-3.869, 0.0, 1.935], [-5.804, 1.368, 1.935], [0.0, 0.0, 1.935], [-1.935, 1.368, 1.935], [-1.935, 2.736, 3.869], [-3.869, 4.104, 3.869], [-5.804, 2.736, 3.869], [0.0, 4.104, 3.869], [-0.002, -0.001, 5.807], [-1.938, 1.363, 5.807], [-3.868, -0.013, 5.813], [-5.802, 1.363, 5.801], [-3.864, 4.087, 7.756], [-0.008, 4.108, 7.749], [-5.817, 2.736, 7.728], [-1.923, 2.724, 7.744], [-3.858, 5.506, 9.659], [-5.823, 1.328, 9.638], [-0.015, 5.416, 9.732], [-1.915, 1.37, 9.7], [-5.763, 2.698, 11.553], [-3.927, 4.221, 11.624], [-2.059, 2.746, 11.618], [-0.019, 3.989, 11.676], [-6.042, 5.438, 12.729], [-2.763, 1.742, 13.658], [-5.03, 1.853, 13.706], [-3.877, 4.632, 14.095], [-0.046, 1.847, 14.048], [-0.095, 4.556, 14.255], [-2.038, 3.175, 15.339], [-5.794, 3.248, 15.365], [-2.006, 0.391, 15.343], [-5.801, 0.459, 15.437], [-0.056, 4.538, 16.799], [-0.042, 1.819, 16.812], [-3.911, 1.826, 16.847], [-3.906, 4.552, 16.886], [-1.963, 3.174, 18.119], [-5.871, 3.181, 18.126], [-1.975, 0.442, 18.115], [-5.863, 0.446, 18.132], [-0.049, 4.553, 19.468], [-3.909, 1.81, 19.468], [-3.913, 4.54, 19.482], [-0.047, 1.8, 19.496], [-5.845, 3.166, 20.832], [-1.985, 0.443, 20.829], [-5.843, 0.438, 20.832], [-1.982, 3.17, 20.83], [-0.043, 1.807, 22.214], [-3.917, 4.544, 22.176], [-3.913, 1.806, 22.199], [-0.045, 4.538, 22.17], [-5.853, 0.44, 23.544], [-1.972, 3.167, 23.542], [-5.855, 3.168, 23.544], [-1.973, 0.439, 23.541]]}}, {"contact_face": "(001)", "contact_strains_percent": [6.9, 0.8], "area_angstrom2": 63.5, "formula": "Al39P37Pd45V12", "electron_barrier_eV": 0.81, "hole_barrier_eV": 1.45, "interface_energy_J_per_m2": 0.2, "rough_electron_barriers_at_the_semiconductors_upper_and_lower_faces_from_the_field_in_its_middle_eV": [0.91, 0.71], "depth_of_the_deepest_atom_whose_bonding_differs_from_the_bulks_angstrom": 4.0, "k_mesh": [6, 2, 1], "largest_force_eV_per_angstrom": 0.107, "relaxation_settled": true, "thickest_mixed_layer_angstrom": 3.0, "contact_atoms": 57, "contact_atoms_over_3.6_angstrom_from_the_semiconductors": 23, "structure_from_the_learned_potential": {"lattice_angstrom": [[0.0, 5.472, 0.0], [-11.608, 0.0, 0.0], [1.62, 0.841, 36.671]], "species": ["V", "V", "V", "V", "Pd", "Pd", "Pd", "Pd", "P", "Al", "Al", "Al", "Pd", "Pd", "Pd", "Pd", "Pd", "Pd", "Al", "Al", "Pd", "Pd", "Al", "P", "P", "P", "Al", "Al", "P", "Al", "P", "P", "Al", "P", "Al", "P", "Al", "P", "Al", "P", "Al", "P", "Al", "P", "Al", "P", "Al", "P", "Al", "P", "Al", "P", "Al", "P", "Al", "P", "Al", "P", "Al", "P", "Al", "P", "Al", "P", "Al", "P", "Al", "P", "Al", "P", "Al", "P", "Al", "P", "P", "P", "Al", "P", "Al", "Al", "Al", "P", "Al", "P", "Al", "P", "Pd", "P", "P", "Pd", "Al", "Al", "P", "Pd", "Pd", "Pd", "Pd", "Al", "Pd", "Pd", "Pd", "Pd", "Pd", "Pd", "Pd", "V", "V", "V", "V", "Pd", "Pd", "Pd", "Pd", "Pd", "Pd", "Pd", "Pd", "V", "V", "V", "V", "Pd", "Pd", "Pd", "Pd", "Pd", "Pd", "Pd", "Pd", "Pd", "Pd", "Pd", "Pd"], "cartesian_positions_angstrom": [[-7.102, 3.602, -14.092], [-9.899, 0.848, -14.386], [-1.044, 3.741, -14.65], [-4.597, 0.777, -13.822], [-7.291, 0.81, -13.764], [-9.814, 3.649, -14.153], [-0.963, 0.958, -14.411], [-4.407, 3.424, -13.352], [-2.579, 5.183, -13.055], [-11.486, 2.428, -12.71], [-8.685, 4.73, -12.147], [-6.195, 2.239, -11.954], [-11.345, 5.113, -12.377], [-6.087, 4.873, -11.676], [-9.098, 1.989, -12.02], [-3.89, 1.207, -11.299], [-2.014, 3.455, -11.514], [-7.456, 2.958, -9.937], [-3.96, 4.404, -10.254], [-7.469, 5.402, -9.507], [-11.455, 2.002, -10.379], [-9.912, 4.469, -10.001], [-0.786, 5.036, -9.996], [-2.092, 1.605, -9.8], [-9.36, 1.385, -9.669], [-5.608, 1.334, -9.657], [-1.96, 2.711, -7.726], [-5.708, 2.72, -7.676], [-7.664, 4.051, -7.561], [-9.676, 2.757, -7.732], [-3.852, 4.131, -7.844], [-0.033, 4.142, -7.818], [-0.009, -0.008, -5.826], [-1.936, 1.353, -5.803], [-7.738, 0.056, -5.732], [-9.695, 1.37, -5.808], [-3.858, -0.018, -5.839], [-5.776, 1.343, -5.778], [-9.673, 2.736, -3.869], [0.0, 4.104, -3.869], [-5.804, 2.736, -3.869], [-7.738, 4.104, -3.869], [-1.935, 2.736, -3.869], [-3.869, 4.104, -3.869], [-7.738, 0.0, -1.935], [-9.673, 1.368, -1.935], [-3.869, 0.0, -1.935], [-5.804, 1.368, -1.935], [0.0, 0.0, -1.935], [-1.935, 1.368, -1.935], [-5.804, 2.736, 0.0], [-7.738, 4.104, 0.0], [-1.935, 2.736, 0.0], [-3.869, 4.104, 0.0], [-9.673, 2.736, 0.0], [-11.608, 4.104, 0.0], [-3.869, 0.0, 1.935], [-5.804, 1.368, 1.935], [0.0, 0.0, 1.935], [-1.935, 1.368, 1.935], [-7.738, 0.0, 1.935], [-9.673, 1.368, 1.935], [-1.935, 2.736, 3.869], [-3.869, 4.104, 3.869], [-9.673, 2.736, 3.869], [-11.608, 4.104, 3.869], [-5.804, 2.736, 3.869], [-7.738, 4.104, 3.869], [0.026, 0.02, 5.78], [-1.935, 1.353, 5.773], [-7.741, -0.037, 5.852], [-9.648, 1.371, 5.816], [-3.906, 0.024, 5.769], [-5.84, 1.379, 5.846], [-3.928, 4.064, 7.643], [-11.563, 4.114, 7.693], [-1.926, 2.837, 7.603], [-7.746, 4.089, 7.862], [-5.841, 2.688, 7.837], [-9.661, 2.702, 7.783], [-3.802, 5.476, 9.484], [-1.946, 1.426, 9.439], [-0.012, 5.541, 9.574], [-5.796, 1.28, 9.822], [-7.784, 5.398, 9.88], [-9.665, 1.397, 9.771], [-11.031, 2.366, 11.475], [-2.953, 4.382, 11.412], [-0.71, 4.414, 11.56], [-8.192, 2.05, 11.692], [-2.006, 1.96, 11.725], [-5.518, 1.724, 12.172], [-7.964, 4.501, 12.18], [-3.544, 0.397, 13.106], [-3.71, 3.134, 13.198], [-9.577, 0.251, 13.545], [-0.696, 0.501, 13.374], [-9.602, 2.991, 13.572], [-6.8, 0.327, 13.831], [-6.802, 3.114, 13.837], [-0.598, 3.242, 13.675], [-4.834, 1.682, 15.07], [-10.945, 1.713, 15.452], [-2.299, 4.553, 15.203], [-8.587, 4.344, 15.683], [-2.253, 1.725, 15.279], [-4.874, 4.481, 15.153], [-8.431, 1.627, 15.887], [-11.116, 4.554, 15.615], [-1.028, 0.386, 17.27], [-9.97, 3.065, 17.634], [-6.445, 0.296, 16.742], [-3.711, 3.097, 17.07], [-1.031, 3.102, 17.222], [-9.949, 0.338, 17.616], [-6.427, 3.074, 16.727], [-3.723, 0.357, 17.128], [-5.259, 1.733, 18.856], [-2.554, 4.416, 19.088], [-11.536, 1.746, 19.385], [-7.897, 4.419, 18.566], [-2.533, 1.75, 19.119], [-11.603, 4.457, 19.405], [-7.827, 1.714, 18.541], [-5.288, 4.426, 18.83], [-4.095, 0.315, 20.909], [-1.439, 3.102, 21.215], [-9.458, 0.355, 20.372], [-6.756, 3.064, 20.69], [-4.091, 3.066, 20.934], [-1.456, 0.369, 21.152], [-9.449, 3.106, 20.395], [-6.75, 0.349, 20.651]]}, "structure_relaxed_in_r2scan": {"lattice_angstrom": [[0.0, 5.472, 0.0], [-11.608, 0.0, 0.0], [1.66, 0.807, 36.641]], "species": ["V", "V", "V", "V", "Pd", "Pd", "Pd", "Pd", "P", "Al", "Al", "Al", "Pd", "Pd", "Pd", "Pd", "Pd", "Pd", "Al", "Al", "Pd", "Pd", "Al", "P", "P", "P", "Al", "Al", "P", "Al", "P", "P", "Al", "P", "Al", "P", "Al", "P", "Al", "P", "Al", "P", "Al", "P", "Al", "P", "Al", "P", "Al", "P", "Al", "P", "Al", "P", "Al", "P", "Al", "P", "Al", "P", "Al", "P", "Al", "P", "Al", "P", "Al", "P", "Al", "P", "Al", "P", "Al", "P", "P", "P", "Al", "P", "Al", "Al", "Al", "P", "Al", "P", "Al", "P", "Pd", "P", "P", "Pd", "Al", "Al", "P", "Pd", "Pd", "Pd", "Pd", "Al", "Pd", "Pd", "Pd", "Pd", "Pd", "Pd", "Pd", "V", "V", "V", "V", "Pd", "Pd", "Pd", "Pd", "Pd", "Pd", "Pd", "Pd", "V", "V", "V", "V", "Pd", "Pd", "Pd", "Pd", "Pd", "Pd", "Pd", "Pd", "Pd", "Pd", "Pd", "Pd"], "cartesian_positions_angstrom": [[-7.104, 3.651, -14.045], [-9.95, 0.874, -14.373], [-1.098, 3.811, -14.61], [-4.633, 0.805, -13.812], [-7.314, 0.887, -13.758], [-9.807, 3.692, -14.119], [-1.018, 1.031, -14.308], [-4.387, 3.454, -13.364], [-2.584, 5.183, -13.021], [-11.446, 2.47, -12.687], [-8.732, 4.846, -12.135], [-6.14, 2.217, -11.929], [-11.354, 5.146, -12.353], [-6.124, 4.859, -11.766], [-9.058, 2.1, -12.006], [-3.867, 1.199, -11.255], [-2.006, 3.408, -11.522], [-7.441, 3.034, -9.974], [-4.028, 4.368, -10.306], [-7.39, 5.407, -9.499], [-11.363, 1.935, -10.361], [-9.973, 4.494, -9.985], [-0.832, 5.01, -10.001], [-2.023, 1.591, -9.767], [-9.249, 1.352, -9.675], [-5.568, 1.34, -9.597], [-1.975, 2.708, -7.717], [-5.679, 2.701, -7.648], [-7.662, 3.997, -7.585], [-9.691, 2.728, -7.762], [-3.852, 4.133, -7.852], [-0.042, 4.122, -7.824], [-0.007, -0.014, -5.838], [-1.94, 1.348, -5.794], [-7.744, 0.034, -5.766], [-9.694, 1.368, -5.812], [-3.861, -0.03, -5.85], [-5.779, 1.324, -5.762], [-9.673, 2.736, -3.869], [0.0, 4.104, -3.869], [-5.804, 2.736, -3.869], [-7.738, 4.104, -3.869], [-1.935, 2.736, -3.869], [-3.869, 4.104, -3.869], [-7.738, 0.0, -1.935], [-9.673, 1.368, -1.935], [-3.869, 0.0, -1.935], [-5.804, 1.368, -1.935], [0.0, 0.0, -1.935], [-1.935, 1.368, -1.935], [-5.804, 2.736, 0.0], [-7.738, 4.104, 0.0], [-1.935, 2.736, 0.0], [-3.869, 4.104, 0.0], [-9.673, 2.736, 0.0], [-11.608, 4.104, 0.0], [-3.869, 0.0, 1.935], [-5.804, 1.368, 1.935], [0.0, 0.0, 1.935], [-1.935, 1.368, 1.935], [-7.738, 0.0, 1.935], [-9.673, 1.368, 1.935], [-1.935, 2.736, 3.869], [-3.869, 4.104, 3.869], [-9.673, 2.736, 3.869], [-11.608, 4.104, 3.869], [-5.804, 2.736, 3.869], [-7.738, 4.104, 3.869], [0.028, 0.015, 5.79], [-1.932, 1.355, 5.777], [-7.734, -0.04, 5.859], [-9.646, 1.37, 5.812], [-3.9, 0.022, 5.775], [-5.833, 1.375, 5.842], [-3.919, 4.059, 7.639], [-11.556, 4.11, 7.701], [-1.917, 2.828, 7.625], [-7.735, 4.085, 7.862], [-5.832, 2.678, 7.845], [-9.652, 2.697, 7.784], [-3.788, 5.481, 9.474], [-1.932, 1.432, 9.468], [-0.009, 5.542, 9.578], [-5.776, 1.275, 9.826], [-7.759, 5.393, 9.874], [-9.651, 1.372, 9.742], [-11.06, 2.35, 11.452], [-2.953, 4.374, 11.38], [-0.728, 4.43, 11.57], [-8.277, 2.165, 11.645], [-2.022, 1.983, 11.764], [-5.53, 1.706, 12.206], [-7.936, 4.529, 12.202], [-3.553, 0.404, 13.08], [-3.747, 3.161, 13.174], [-9.573, 0.266, 13.494], [-0.676, 0.507, 13.41], [-9.615, 2.986, 13.584], [-6.823, 0.339, 13.838], [-6.829, 3.114, 13.811], [-0.582, 3.269, 13.67], [-4.823, 1.692, 15.059], [-10.912, 1.72, 15.443], [-2.348, 4.577, 15.201], [-8.636, 4.322, 15.653], [-2.253, 1.708, 15.281], [-4.918, 4.461, 15.154], [-8.401, 1.625, 15.961], [-11.17, 4.581, 15.626], [-1.029, 0.415, 17.249], [-9.981, 3.06, 17.65], [-6.459, 0.286, 16.759], [-3.714, 3.107, 17.066], [-1.034, 3.114, 17.181], [-9.939, 0.327, 17.611], [-6.438, 3.076, 16.752], [-3.734, 0.37, 17.133], [-5.261, 1.733, 18.868], [-2.55, 4.43, 19.098], [-11.534, 1.751, 19.39], [-7.904, 4.432, 18.571], [-2.525, 1.767, 19.106], [-11.604, 4.474, 19.376], [-7.821, 1.72, 18.575], [-5.28, 4.419, 18.838], [-4.088, 0.32, 20.889], [-1.41, 3.111, 21.182], [-9.467, 0.36, 20.384], [-6.745, 3.08, 20.699], [-4.083, 3.07, 20.927], [-1.439, 0.369, 21.155], [-9.464, 3.098, 20.427], [-6.742, 0.34, 20.654]]}}, {"contact_face": "(001)", "contact_strains_percent": [0.8, -5.0], "area_angstrom2": 84.7, "formula": "Al52P52Pd69V18", "electron_barrier_eV": 0.91, "hole_barrier_eV": 1.35, "interface_energy_J_per_m2": 0.35, "rough_electron_barriers_at_the_semiconductors_upper_and_lower_faces_from_the_field_in_its_middle_eV": [0.82, 1.0], "k_mesh": [4, 2, 1], "largest_force_eV_per_angstrom": 0.058, "relaxation_settled": true, "thickest_mixed_layer_angstrom": 3.1, "contact_atoms": 87, "contact_atoms_over_3.6_angstrom_from_the_semiconductors": 47, "structure_from_the_learned_potential": {"lattice_angstrom": [[7.738, 0.0, 0.0], [0.0, 10.944, 0.0], [1.492, 1.596, 39.217]], "species": ["V", "V", "Pd", "V", "V", "V", "V", "Pd", "Pd", "Pd", "Pd", "Pd", "Pd", "Pd", "Pd", "Pd", "Pd", "Al", "Pd", "Al", "Pd", "Pd", "Pd", "Pd", "Al", "P", "P", "P", "Al", "P", "Pd", "Pd", "Pd", "Pd", "P", "P", "Al", "Al", "P", "P", "Al", "Al", "Al", "Al", "Al", "Al", "P", "P", "P", "P", "Al", "P", "Al", "P", "Al", "P", "Al", "P", "Al", "P", "Al", "P", "Al", "P", "Al", "P", "Al", "P", "Al", "P", "Al", "P", "Al", "P", "Al", "P", "Al", "P", "Al", "P", "Al", "P", "Al", "P", "Al", "P", "Al", "P", "Al", "P", "Al", "P", "Al", "P", "Al", "P", "Al", "P", "Al", "P", "Al", "P", "Al", "P", "Al", "P", "P", "P", "P", "P", "Al", "Al", "Al", "Al", "P", "P", "Al", "Al", "Al", "Al", "P", "P", "Pd", "Pd", "Al", "P", "Al", "P", "Al", "P", "P", "Al", "Pd", "Pd", "Pd", "Pd", "Pd", "Pd", "Pd", "Pd", "Pd", "Pd", "Pd", "Pd", "Pd", "Pd", "Pd", "Pd", "Pd", "V", "V", "V", "V", "V", "V", "Pd", "Pd", "Pd", "Pd", "Pd", "Pd", "Pd", "Pd", "Pd", "Pd", "Pd", "Pd", "Pd", "Pd", "Pd", "Pd", "Pd", "Pd", "V", "V", "V", "V", "V", "V", "Pd", "Pd", "Pd", "Pd", "Pd", "Pd", "Pd", "Pd", "Pd", "Pd", "Pd", "Pd"], "cartesian_positions_angstrom": [[3.886, 7.138, -15.882], [7.743, 7.154, -15.882], [5.817, 5.474, -15.661], [3.866, 3.516, -15.633], [0.038, 3.497, -15.612], [0.026, 10.764, -15.594], [3.878, 10.78, -15.575], [1.944, 5.408, -15.592], [1.952, 8.907, -15.562], [5.81, 8.963, -15.544], [5.854, 1.512, -15.47], [1.901, 1.62, -15.431], [5.856, 3.597, -13.823], [0.014, 8.632, -13.684], [3.879, 8.576, -13.678], [3.889, 5.539, -13.661], [0.005, 5.581, -13.65], [5.818, 7.087, -13.616], [3.895, 1.746, -13.571], [1.944, 7.059, -13.596], [1.895, 3.623, -13.51], [7.718, 1.589, -13.394], [2.054, 10.659, -13.336], [5.665, 10.714, -13.182], [2.006, 1.723, -11.886], [7.74, 10.257, -11.923], [7.677, 3.858, -11.87], [3.923, 3.881, -11.86], [5.757, 2.098, -11.77], [3.897, 9.84, -11.668], [1.872, 8.554, -11.551], [5.909, 8.547, -11.513], [5.811, 5.403, -11.526], [1.926, 3.907, -10.523], [1.941, 6.892, -9.879], [5.793, 7.024, -9.757], [3.888, 5.545, -9.726], [7.718, 5.555, -9.729], [1.949, 1.332, -9.568], [5.807, 1.35, -9.562], [7.731, 10.93, -9.622], [3.894, 10.924, -9.547], [1.935, 8.103, -7.805], [5.813, 8.19, -7.698], [5.808, 2.791, -7.711], [1.943, 2.834, -7.727], [7.726, 4.168, -7.772], [3.895, 4.173, -7.765], [0.025, 9.514, -7.738], [3.856, 9.499, -7.693], [0.013, -0.008, -5.818], [5.811, 6.826, -5.785], [0.006, 5.474, -5.794], [5.808, 1.365, -5.812], [3.862, -0.002, -5.802], [1.935, 6.83, -5.805], [3.87, 5.481, -5.791], [1.937, 1.391, -5.828], [1.935, 2.736, -3.869], [0.0, 9.576, -3.869], [1.935, 8.208, -3.869], [0.0, 4.104, -3.869], [5.804, 2.736, -3.869], [3.869, 9.576, -3.869], [5.804, 8.208, -3.869], [3.869, 4.104, -3.869], [3.869, 5.472, -1.935], [1.935, 1.368, -1.935], [3.869, 10.944, -1.935], [1.935, 6.84, -1.935], [0.0, 5.472, -1.935], [5.804, 1.368, -1.935], [0.0, 10.944, -1.935], [5.804, 6.84, -1.935], [5.804, 8.208, 0.0], [3.869, 4.104, 0.0], [5.804, 2.736, 0.0], [3.869, 9.576, 0.0], [1.935, 8.208, 0.0], [0.0, 4.104, 0.0], [1.935, 2.736, 0.0], [0.0, 9.576, 0.0], [0.0, 0.0, 1.935], [5.804, 6.84, 1.935], [0.0, 5.472, 1.935], [5.804, 1.368, 1.935], [3.869, 0.0, 1.935], [1.935, 6.84, 1.935], [3.869, 5.472, 1.935], [1.935, 1.368, 1.935], [1.935, 2.736, 3.869], [0.0, 9.576, 3.869], [1.935, 8.208, 3.869], [0.0, 4.104, 3.869], [5.804, 2.736, 3.869], [3.869, 9.576, 3.869], [5.804, 8.208, 3.869], [3.869, 4.104, 3.869], [3.85, 5.469, 5.806], [1.941, 1.367, 5.79], [3.864, -0.016, 5.814], [1.926, 6.841, 5.835], [0.002, 5.471, 5.795], [5.797, 1.363, 5.799], [0.002, -0.002, 5.806], [5.795, 6.812, 5.782], [-0.008, 9.527, 7.734], [7.726, 4.112, 7.731], [3.858, 9.508, 7.744], [3.873, 4.152, 7.784], [1.935, 2.792, 7.67], [5.803, 8.2, 7.665], [5.785, 2.742, 7.716], [1.922, 8.164, 7.818], [1.88, 1.299, 9.47], [5.733, 1.271, 9.556], [7.695, 10.889, 9.665], [3.774, 10.867, 9.673], [0.092, 5.4, 9.71], [3.898, 5.5, 9.753], [5.914, 6.967, 9.686], [1.964, 6.89, 9.87], [1.603, 9.031, 11.162], [5.822, 5.238, 11.372], [5.875, 2.495, 11.53], [0.169, 3.842, 11.644], [2.116, 2.201, 11.569], [3.793, 3.946, 11.776], [6.404, 7.844, 11.822], [3.562, 10.346, 12.054], [7.499, 10.404, 12.066], [1.755, 6.912, 12.416], [5.516, 9.843, 13.25], [4.064, 1.469, 13.205], [1.635, 11.082, 13.324], [0.083, 5.411, 13.433], [0.225, 8.54, 13.597], [6.905, 1.406, 13.552], [3.073, 5.269, 13.6], [3.095, 8.604, 13.659], [5.402, 3.816, 13.732], [1.459, 3.025, 13.736], [5.347, 6.9, 13.852], [3.531, 10.694, 15.408], [7.351, 10.461, 15.473], [3.466, 3.2, 15.52], [7.28, 3.36, 15.553], [7.389, 6.892, 15.648], [3.352, 6.884, 15.679], [5.33, 8.684, 15.711], [1.491, 5.109, 15.72], [5.402, 1.494, 15.668], [1.471, 1.429, 15.721], [5.367, 5.13, 15.85], [1.548, 8.706, 15.835], [1.501, 3.274, 17.537], [1.511, 10.566, 17.564], [1.511, 6.901, 17.685], [5.376, 3.241, 17.588], [5.387, 10.594, 17.516], [5.368, 6.919, 17.666], [3.447, 5.053, 17.673], [3.428, 1.438, 17.637], [3.459, 8.782, 17.626], [7.298, 5.083, 17.704], [7.321, 1.44, 17.579], [7.3, 8.746, 17.656], [1.507, 5.012, 19.65], [1.498, 1.486, 19.606], [1.517, 8.773, 19.6], [5.369, 5.022, 19.65], [5.377, 1.461, 19.616], [5.365, 8.797, 19.596], [7.308, 6.893, 19.632], [7.309, 3.25, 19.653], [7.304, 10.605, 19.576], [3.436, 6.892, 19.618], [3.439, 3.246, 19.655], [3.444, 10.608, 19.605], [7.305, 5.057, 21.661], [7.311, 1.443, 21.592], [7.31, 8.778, 21.501], [3.443, 5.066, 21.646], [3.438, 1.455, 21.634], [3.44, 8.748, 21.526], [1.507, 6.891, 21.581], [1.509, 3.253, 21.724], [1.512, 10.598, 21.605], [5.372, 6.898, 21.572], [5.369, 3.249, 21.742], [5.368, 10.598, 21.625]]}, "structure_relaxed_in_r2scan": {"lattice_angstrom": [[7.738, 0.0, 0.0], [0.0, 10.944, 0.0], [1.558, 1.625, 39.193]], "species": ["V", "V", "Pd", "V", "V", "V", "V", "Pd", "Pd", "Pd", "Pd", "Pd", "Pd", "Pd", "Pd", "Pd", "Pd", "Al", "Pd", "Al", "Pd", "Pd", "Pd", "Pd", "Al", "P", "P", "P", "Al", "P", "Pd", "Pd", "Pd", "Pd", "P", "P", "Al", "Al", "P", "P", "Al", "Al", "Al", "Al", "Al", "Al", "P", "P", "P", "P", "Al", "P", "Al", "P", "Al", "P", "Al", "P", "Al", "P", "Al", "P", "Al", "P", "Al", "P", "Al", "P", "Al", "P", "Al", "P", "Al", "P", "Al", "P", "Al", "P", "Al", "P", "Al", "P", "Al", "P", "Al", "P", "Al", "P", "Al", "P", "Al", "P", "Al", "P", "Al", "P", "Al", "P", "Al", "P", "Al", "P", "Al", "P", "Al", "P", "P", "P", "P", "P", "Al", "Al", "Al", "Al", "P", "P", "Al", "Al", "Al", "Al", "P", "P", "Pd", "Pd", "Al", "P", "Al", "P", "Al", "P", "P", "Al", "Pd", "Pd", "Pd", "Pd", "Pd", "Pd", "Pd", "Pd", "Pd", "Pd", "Pd", "Pd", "Pd", "Pd", "Pd", "Pd", "Pd", "V", "V", "V", "V", "V", "V", "Pd", "Pd", "Pd", "Pd", "Pd", "Pd", "Pd", "Pd", "Pd", "Pd", "Pd", "Pd", "Pd", "Pd", "Pd", "Pd", "Pd", "Pd", "V", "V", "V", "V", "V", "V", "Pd", "Pd", "Pd", "Pd", "Pd", "Pd", "Pd", "Pd", "Pd", "Pd", "Pd", "Pd"], "cartesian_positions_angstrom": [[3.875, 7.108, -15.866], [7.728, 7.121, -15.863], [5.805, 5.437, -15.65], [3.869, 3.479, -15.64], [0.007, 3.471, -15.636], [0.048, 10.735, -15.632], [3.822, 10.763, -15.587], [1.925, 5.354, -15.568], [1.944, 8.827, -15.585], [5.782, 8.986, -15.534], [5.823, 1.427, -15.458], [1.886, 1.648, -15.443], [5.862, 3.545, -13.818], [0.008, 8.616, -13.699], [3.848, 8.584, -13.676], [3.875, 5.482, -13.667], [-0.017, 5.564, -13.664], [5.793, 7.089, -13.592], [3.884, 1.698, -13.545], [1.934, 7.024, -13.536], [1.859, 3.582, -13.463], [7.665, 1.512, -13.403], [1.996, 10.622, -13.538], [5.618, 10.645, -13.139], [1.967, 1.585, -11.951], [7.77, 10.319, -11.938], [7.658, 3.873, -11.844], [3.908, 3.888, -11.826], [5.746, 2.142, -11.746], [4.077, 9.625, -11.53], [1.897, 8.647, -11.558], [6.11, 8.518, -11.415], [5.79, 5.444, -11.551], [1.912, 3.671, -10.533], [1.929, 6.947, -9.897], [5.796, 6.955, -9.697], [3.83, 5.528, -9.787], [7.757, 5.523, -9.79], [1.974, 1.288, -9.584], [5.817, 1.354, -9.554], [7.732, 10.924, -9.638], [3.929, 10.904, -9.542], [1.932, 8.132, -7.819], [5.811, 8.197, -7.696], [5.811, 2.818, -7.717], [1.955, 2.833, -7.756], [7.743, 4.176, -7.786], [3.89, 4.194, -7.779], [0.017, 9.531, -7.738], [3.859, 9.511, -7.672], [0.012, 0.005, -5.821], [5.814, 6.827, -5.78], [0.013, 5.476, -5.803], [5.808, 1.384, -5.817], [3.863, 0.013, -5.797], [1.936, 6.844, -5.814], [3.869, 5.488, -5.798], [1.937, 1.402, -5.835], [1.935, 2.736, -3.869], [0.0, 9.576, -3.869], [1.935, 8.208, -3.869], [0.0, 4.104, -3.869], [5.804, 2.736, -3.869], [3.869, 9.576, -3.869], [5.804, 8.208, -3.869], [3.869, 4.104, -3.869], [3.869, 5.472, -1.935], [1.935, 1.368, -1.935], [3.869, 10.944, -1.935], [1.935, 6.84, -1.935], [0.0, 5.472, -1.935], [5.804, 1.368, -1.935], [0.0, 10.944, -1.935], [5.804, 6.84, -1.935], [5.804, 8.208, 0.0], [3.869, 4.104, 0.0], [5.804, 2.736, 0.0], [3.869, 9.576, 0.0], [1.935, 8.208, 0.0], [0.0, 4.104, 0.0], [1.935, 2.736, 0.0], [0.0, 9.576, 0.0], [0.0, 0.0, 1.935], [5.804, 6.84, 1.935], [0.0, 5.472, 1.935], [5.804, 1.368, 1.935], [3.869, 0.0, 1.935], [1.935, 6.84, 1.935], [3.869, 5.472, 1.935], [1.935, 1.368, 1.935], [1.935, 2.736, 3.869], [0.0, 9.576, 3.869], [1.935, 8.208, 3.869], [0.0, 4.104, 3.869], [5.804, 2.736, 3.869], [3.869, 9.576, 3.869], [5.804, 8.208, 3.869], [3.869, 4.104, 3.869], [3.834, 5.465, 5.813], [1.91, 1.385, 5.803], [3.841, -0.002, 5.819], [1.906, 6.83, 5.808], [-0.025, 5.468, 5.808], [5.78, 1.375, 5.81], [-0.02, -0.004, 5.819], [5.773, 6.82, 5.795], [-0.032, 9.504, 7.731], [7.666, 4.177, 7.797], [3.809, 9.512, 7.734], [3.823, 4.164, 7.809], [1.868, 2.822, 7.691], [5.756, 8.194, 7.702], [5.75, 2.775, 7.727], [1.894, 8.116, 7.804], [1.829, 1.278, 9.457], [5.71, 1.265, 9.539], [7.653, 10.874, 9.644], [3.751, 10.894, 9.637], [0.002, 5.538, 9.78], [3.797, 5.566, 9.753], [5.772, 7.066, 9.798], [1.892, 6.938, 9.866], [1.651, 8.754, 11.383], [5.645, 5.266, 11.403], [5.872, 2.413, 11.548], [0.067, 3.898, 11.603], [1.918, 2.37, 11.466], [3.789, 3.801, 11.802], [5.624, 8.148, 11.904], [3.504, 10.342, 11.982], [7.571, 10.39, 12.031], [1.658, 6.965, 13.272], [5.508, 10.353, 13.3], [3.761, 1.52, 13.139], [1.651, 10.695, 13.54], [-0.043, 5.246, 13.525], [-0.175, 8.58, 13.567], [7.235, 1.444, 13.449], [3.3, 5.195, 13.613], [3.474, 8.611, 13.582], [5.472, 3.582, 13.749], [1.594, 3.124, 13.762], [5.466, 6.794, 13.905], [3.638, 10.697, 15.414], [7.347, 10.535, 15.477], [3.541, 3.139, 15.552], [7.368, 3.278, 15.566], [7.539, 6.89, 15.606], [3.373, 6.915, 15.612], [5.42, 8.704, 15.645], [1.58, 5.071, 15.672], [5.506, 1.462, 15.601], [1.549, 1.423, 15.692], [5.43, 5.054, 15.81], [1.596, 8.762, 15.742], [1.568, 3.259, 17.53], [1.568, 10.558, 17.517], [1.582, 6.902, 17.65], [5.438, 3.226, 17.568], [5.45, 10.574, 17.519], [5.425, 6.915, 17.564], [3.506, 5.053, 17.623], [3.494, 1.413, 17.634], [3.512, 8.779, 17.572], [7.359, 5.079, 17.65], [7.376, 1.425, 17.582], [7.367, 8.739, 17.6], [1.554, 5.006, 19.614], [1.562, 1.467, 19.586], [1.569, 8.77, 19.574], [5.433, 5.025, 19.608], [5.425, 1.455, 19.601], [5.423, 8.759, 19.566], [7.363, 6.901, 19.598], [7.364, 3.25, 19.639], [7.362, 10.59, 19.564], [3.5, 6.892, 19.581], [3.495, 3.247, 19.629], [3.502, 10.59, 19.584], [7.359, 5.05, 21.65], [7.363, 1.435, 21.553], [7.362, 8.779, 21.508], [3.493, 5.068, 21.602], [3.491, 1.455, 21.63], [3.491, 8.723, 21.518], [1.552, 6.881, 21.567], [1.554, 3.248, 21.713], [1.568, 10.592, 21.607], [5.432, 6.883, 21.573], [5.425, 3.249, 21.731], [5.415, 10.588, 21.612]]}}], "notes_on_the_results": {"notes": ["in all of its cells the two crystals have mixed, so the interface isn't abrupt: the barrier there is that of the mixed layer found, and not of the contact's own crystal and face, and the interface energy includes the heat of that reaction, as far as this thin cell and short search let it go", "the search could add or remove atoms at the chemical potentials given, as if from a reservoir, and the interface energy includes what that gained; had the two crystals been their only source, with pure elements left over, the same cells would give 0.56 J/m², or less if those elements reacted in turn"]}, "run_times": ["structure search with the learned potential PET-MAD, 4 runs (98 to 192 atoms): 878 to 1,536 s each on 16 vCPUs (AMD EPYC).", "r²SCAN relaxation in our DFT code, 3 runs (98 to 191 atoms): 136 to 335 s each on 16 vCPUs (AMD EPYC).", "r²SCAN single point in our DFT code (98 atoms): 339 s on 16 vCPUs (AMD EPYC).", "r²SCAN single point in our DFT code, 2 runs (133 to 191 atoms): 145 to 230 s each on 16 vCPUs (AMD EPYC, Intel Xeon)."]}